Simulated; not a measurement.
{"formula": "Zr6CuSn2", "space_group": "P-62m", "property": "optical response and colour of a metal", "method": {"name": "r²SCAN", "program": "dft", "known_error": "In our tests on 21 metals, its reflectance near 633 nm missed the measured one by 4 percentage points in the median, but by 19 to 28 in copper, TiN and AuAl₂, and in an earlier test by 38 in VN."}, "notes": ["The spectrum is that of independent particles, without local fields or spin–orbit coupling. The free electrons' damping isn't calculated, but taken as 0.1 eV. The transitions between bands are smeared by 0.1 eV, and their lifetimes, which would smooth peaks and dips, are left out.", "A reflectance is a flat surface's at normal incidence, and the colour is that of its mirror reflection in daylight. They and ε are means over polarisations. The film is free-standing and has that mean ε, and the sunlight is AM1.5G. The sphere is far smaller than the wavelength, and a value for a range is a mean over photon energy.", "The lowest plasmon is taken as the first energy at which ε₁ rises through zero with an ε₂ under 2, or under 5 if that zero is sharp. The strongest peak of energy loss can lie far higher. Over 8 eV ε₁ often grazes zero, so the plasmon can be many eV wide, and another zero could have counted. Its energy hasn't been tested against measurement."], "structure": {"cell": {"a": 7.834, "c": 3.696}, "sites": [["Zr", "3f", 0.3989, 0, 0], ["Zr", "3g", 0.754, 0, 0.5], ["Cu", "1a", 0, 0, 0], ["Sn", "2d", "1/3", "2/3", 0.5]], "relaxed_in": "r²SCAN", "starting_structure": "a calculated one from the Alexandria database"}, "values": {"unscreened_plasma_energy_of_free_electrons_eV": 3.07, "least_unscreened_plasma_energy_over_polarisations_eV": 1.84, "polarisation_of_plasmon_and_onset": "along c", "lowest_plasmon_eV": 16.07, "interband_onset_eV": null, "reflectance_percent": {"450 nm": 41, "550 nm": 54, "633 nm": 53, "650 nm": 52}, "permittivity_at_633_nm": {"ε1": 1.0, "ε2": 19}, "interband_ε2": {"0.5 eV": 56, "0.75 eV": 30, "1 eV": 24, "1.25 eV": 23, "1.5 eV": 29, "2 eV": 19, "3 eV": 13, "5 eV": 8.5}, "colour_CIELAB": {"L*": 77, "a*": -2, "b*": 10, "C*": 10}, "sunlight_absorbed_by_an_opaque_piece_percent": 46, "daylight_through_a_10_nm_film_percent": 27, "width_of_hyperbolic_range_eV": 0.0, "absorption_of_a_small_sphere_in_water_um2_per_um3": {"400 to 700 nm": 16, "700 to 1350 nm": 5.3}, "mean_interband_ε2_from_800_to_2500_nm": 30}, "ground_state": {"method": "r²SCAN", "program": "dft", "energy_above_hull_meV_per_atom": 12, "magnetic_order": "none"}, "notes_on_the_results": {"notes": ["The free electrons' plasma energy is 3.07 eV (1.8 across c and 4.6 along c). The plasmon is given for light polarised along c, where the crystal conducts best. That polarisation's ε₁ first rises through zero at 1.12 eV, but with an ε₂ of 18 that is too damped to count as a plasmon. The lowest zero that is sharp, or has little loss, is the plasmon at 16.07 eV.", "Up to 8 eV, the mean ε₂ of the transitions between bands has local peaks of 30 at 1.4 eV and 8.3 at 7.3 eV. For light polarised along c, the ε₂ of the transitions between bands is already over 1 at 0.3 eV, the lowest energy that is looked at, so no onset is given. A clear window, in which it stays under 1 just above the plasmon, is looked for only where the plasmon lies under 5 eV.", "At 633 nm, by axis, ε is 3.1 + 19i across c and −3.1 + 20i along c. Depending on the polarisation, it reflects 51% across c and 57% along c, a contrast of 6 points.", "The absorption of a small sphere of it in water has no strong, clear peak between 0.5 and 5 eV, but rises to 60 μm² per μm³ by 5 eV. The sphere's plasmon needs ε₁ near −3.5 and a small ε₂.", "From 1.50 eV to 2.26 eV, ε₁ is negative for one polarisation and positive for another, and that is the widest of several such stretches. But to count as hyperbolic it has to be larger in size than ε₂ in both, and no such range is 0.05 eV wide. Within that stretch it comes nearest at 2.08 eV, where ε is 2.9 + 19i across c and −3.7 + 18i along c."]}, "run_times": {"this_property": ["r²SCAN single point with independent-particle optics (9 atoms, 432 k-points, 148 bands, k·p interpolation between the k-points): 96 s on 4 vCPUs (AMD EPYC)."]}}